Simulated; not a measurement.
{"subject": "Segregation of B in place of Si to the coincidence interface of Si-terminated CoSi2(111) with Ru(0001)", "series": ["Guests in place of Si at the coincidence interface of Si-terminated CoSi2(111) with Ru(0001), in which the guest changes", "B in place of Si at the interfaces of CoSi2 (fluorite), in which the other material or the faces that meet changes"], "method": "Plane-wave PAW r²SCAN, at a cutoff of 510 eV, with no spin–orbit coupling, zero-point energy or entropy. The periodic cell has 157 sites and one guest for every 0.86 nm² of the interface, 9.9 Å from its images. Its size is fixed, and its second interface, whose atoms are held, is 15.3 Å away across the CoSi2. The learned potential PET-MAD proposed forms at the interface from 48 starts. r²SCAN relaxed 6 of those forms, mostly the likeliest to be lowest. The perfect crystal, in a cell of 96 sites, was searched likewise. Throughout, the perfect crystal included, the guest replaces one Si atom. It may prefer another sort of site, which isn't compared here. A guest beside a vacancy wasn't tried, and a large one may lie lower there. Nor was it tried on the sites of the Ru or inside that, where it may lie lower. Relaxations ran to 0.015 eV/Å, looser than the program's default, on 4 k-points with a Gaussian smearing of 0.25 eV. Each energy is a single point on 27 k-points, at a smearing of 0.15 eV, with a search for lower electronic states, extrapolated to no smearing. In those the program solves a few k-points and interpolates to the rest, which isn't its default, and the search's trials take a coarser mesh. The other cells' meshes are about as dense. The other methods are such single points on r²SCAN's lowest structures, scaled to their own volume of CoSi2: PBEsol (390 eV, lengths × 0.9993) and RPBE (390 eV, lengths × 1.0144). Neighbours are an element's atoms up to 1.25 times as far as its nearest. A segregation energy is a form's energy less that of the guest's lowest form in the perfect crystal, so a negative one means that the interface binds it. Whether the guest would dissolve or precipitate isn't tested.", "known_errors": "In our tests on 6 cases at interfaces, twice the area moved the lowest segregation energy by 0.04 eV on average (8% of the mean size, and at most 0.11 eV), and the change in the work of separation by 0.07 eV on average (8% of the mean size, and at most 0.18 eV). Harder searches on other potentials found a form over 0.05 eV lower, in the bulk or at the interface, in none of 20 random cases, and on the faces in 4 of 20. None of those tests had a compound wire or SiO2. ", "lab_check": "Too few measurements could be compared to pass or fail our segregation energies at interfaces. Against the only one, a loosely measured enthalpy at Al's interface with Al₂O₃, r²SCAN bound the guest too weakly, by 57% of the measured size.", "clean_interface": {"method": "r²SCAN", "surface_cells_of_wire_and_partner": [7, 13], "angle_between_their_shortest_lattice_vectors_deg": 5.2, "wire_strain_percent": 0, "partner_principal_strains_percent": [2.0, 2.0], "wire_thickness_A": 15.3, "partner_thickness_A": 8.5, "wire_atoms_in_a_full_layer": 21, "wire_atoms_added_at_the_interface": 0, "wires_outer_layers": [{"atoms": 21, "spacing_from_the_partners_first_layer_A": 2.6}], "pairs_across_the_interface": {"Co-Ru": {"shortest_A": 2.7, "within_3.26_A": {"pairs_per_nm2": 17.5, "mean_A": 2.77}}, "Si-Ru": {"shortest_A": 2.28, "within_3.08_A": {"pairs_per_nm2": 29.2, "mean_A": 2.61}}}, "a_layer_of_the_wire": "It has 3 planes, over which its values are means. The outermost plane is 1.89 Å from the partner's first layer.", "work_of_separation_J_m2": 3.85, "work_of_parting_one_layer_within_the_wire_J_m2": 3.13, "found_by": "learned potentials' searches over translations and the number of the wire's formula units, with the lowest forms relaxed in r²SCAN. The orientation and termination were chosen, and the interface was kept sharp."}, "in_the_perfect_crystal": [{"form": "in place of Si", "r²SCAN": {"site_without_the_guest": {"neighbours": "4 Co at a mean 2.30 Å and 6 Si at a mean 2.66 Å", "Voronoi_volume_A3": 13.5}, "guest_off_that_site_A": 0.49, "guest_to_neighbours_A": {"Co": [1.98, 2.11, 2.11, 2.12], "Si": [2.33, 2.33, 2.33]}, "guest_Voronoi_volume_A3": 10.9, "largest_move_of_the_host_A": 0.44, "guest_Bader_charge_e": -0.28}}], "at_the_interface": [{"form": "in place of Si, 2.5 Å from the plane", "such_places_per_nm2": 3.5, "r²SCAN": {"site_without_the_guest": {"neighbours": "4 Co at a mean 2.32 Å and 6 Si at a mean 2.60 Å", "Voronoi_volume_A3": 13.0}, "guest_off_that_site_A": 0.52, "guest_to_neighbours_A": {"Co": [2.07, 2.1, 2.11, 2.11], "Si": [2.19, 2.21, 2.22]}, "guest_Voronoi_volume_A3": 10.3, "largest_move_of_the_host_A": 0.5, "guest_Bader_charge_e": -0.49, "segregation_energy_eV": -1.11}}, {"form": "in place of Si, 0.5 Å from the plane", "such_places_per_nm2": 3.5, "r²SCAN": {"site_without_the_guest": {"neighbours": "3 Co at a mean 2.28 Å, 3 Ru at a mean 2.62 Å and 3 Si at a mean 2.63 Å", "Voronoi_volume_A3": 13.1}, "guest_off_that_site_A": 0.85, "guest_to_neighbours_A": {"Co": [1.99, 2.13], "Ru": [2.07, 2.15, 2.25], "Si": [2.23]}, "guest_Voronoi_volume_A3": 10.6, "largest_move_of_the_host_A": 0.39, "guest_Bader_charge_e": -0.24, "segregation_energy_eV": -0.91}}, {"form": "in place of Si, 0.9 Å from the plane (the tightest site)", "such_places_per_nm2": 3.5, "r²SCAN": {"site_without_the_guest": {"neighbours": "3 Co at a mean 2.27 Å, 3 Ru at a mean 2.51 Å and 3 Si at a mean 2.64 Å", "Voronoi_volume_A3": 12.4}, "guest_to_neighbours_A": {"Co": [2.07, 2.14, 2.21], "Ru": [2.18, 2.37, 2.4], "Si": [2.36, 2.55, 2.79]}, "guest_Voronoi_volume_A3": 10.4, "largest_move_of_the_host_A": 0.44, "guest_Bader_charge_e": -0.29, "segregation_energy_eV": -0.86}}, {"form": "in place of Si, 0.9 Å from the plane", "such_places_per_nm2": 1.17, "r²SCAN": {"site_without_the_guest": {"neighbours": "3 Co at a mean 2.29 Å, 3 Ru at a mean 2.46 Å and 3 Si at a mean 2.72 Å", "Voronoi_volume_A3": 13.1}, "guest_off_that_site_A": 0.36, "guest_to_neighbours_A": {"Ru": [2.16, 2.16, 2.16], "Co": [2.2, 2.21, 2.21]}, "guest_Voronoi_volume_A3": 11.1, "largest_move_of_the_host_A": 0.29, "guest_Bader_charge_e": -0.17, "segregation_energy_eV": -0.71}}, {"form": "in place of Si, 2.4 Å from the plane", "such_places_per_nm2": 1.17, "r²SCAN": {"site_without_the_guest": {"neighbours": "4 Co at a mean 2.30 Å, 6 Si at a mean 2.69 Å and 1 Ru at a mean 2.79 Å", "Voronoi_volume_A3": 13.0}, "guest_off_that_site_A": 0.35, "guest_to_neighbours_A": {"Co": [1.99, 2.19, 2.2, 2.2], "Si": [2.35, 2.35, 2.35]}, "guest_Voronoi_volume_A3": 11.5, "largest_move_of_the_host_A": 0.5, "guest_Bader_charge_e": -0.28, "segregation_energy_eV": -0.29}}, {"form": "in place of Si, 2.4 Å from the plane (the roomiest site)", "such_places_per_nm2": 3.5, "r²SCAN": {"site_without_the_guest": {"neighbours": "4 Co at a mean 2.34 Å and 6 Si at a mean 2.66 Å", "Voronoi_volume_A3": 13.6}, "guest_off_that_site_A": 0.45, "guest_to_neighbours_A": {"Co": [2.06, 2.07, 2.07, 2.5], "Si": [2.18, 2.39, 2.57]}, "guest_Voronoi_volume_A3": 11.6, "largest_move_of_the_host_A": 0.48, "guest_Bader_charge_e": -0.33, "segregation_energy_eV": 0.09}}], "lowest_form": {"segregation_energy_eV": {"r²SCAN": -1.11, "PBEsol": -1.07, "RPBE": -1.01}, "agreement": "The methods agree on the sign. In r²SCAN, PBEsol and RPBE the interface binds the guest. They span 0.10 eV, or 9% of the largest."}, "cohesion": {"method": "The cell is parted between its two materials by 13 Å of vacuum, with a dipole correction, and relaxed. The change in the work of separation is the guest's energy on the faces less that in its lowest form at the interface (Rice and Wang's measure), so a positive one strengthens it and a negative one embrittles it. This is ideal brittle parting, with no plasticity, and it matters only as far as the guest gathers there. r²SCAN relaxed 7 of the potential's forms on the faces. The two materials stay joined at the cell's second interface.", "lab_check": "This sort missed its lab check, of the sign of a guest's effect on adhesion. With the guest in the lowest form that counted on either face, r²SCAN (in some cases r²SCAN+rVV10) had the right sign in 12 of 13 cases where it lowers a measured adhesion, and in 6 of 11 where it raises one (3 of 11 before we found values on oxides' faces unsound, and stopped counting them). With the guest kept on the wire's face those were 9 of 13 and 9 of 11. Most of the measurements are loose, and a bare face can be far more reactive than a real one.", "with_the_guest_on_the_face_of_the_wire": {"form": "in place of Si, 1.2 Å beneath the outermost plane of the face of CoSi2", "r²SCAN": {"site_without_the_guest": {"neighbours": "4 Co at a mean 2.30 Å and 6 Si at a mean 2.62 Å", "Voronoi_volume_A3": 13.2}, "guest_off_that_site_A": 0.71, "guest_to_neighbours_A": {"Co": [2.08, 2.09, 2.1, 2.17], "Si": [2.19, 2.21, 2.25]}, "guest_Voronoi_volume_A3": 10.6, "largest_move_of_the_host_A": 0.64, "guest_Bader_charge_e": -0.51, "change_in_work_function_eV": -0.21, "segregation_energy_eV": -0.93}, "change_in_work_of_separation_eV_per_guest": {"r²SCAN": 0.19, "PBEsol": 0.31, "RPBE": 0.21}, "at_this_coverage": {"r²SCAN": {"J_m2": 0.04, "percent_of_the_clean_work": 0.9}}, "agreement": "The methods agree on the sign. In r²SCAN, PBEsol and RPBE it raises the work of this parting, which may not be the easiest. They span 0.12 eV, or 39% of the largest."}, "with_the_guest_on_the_face_of_the_other_material": "No form there counted, so there's no value, though that parting may be the easier one.", "notes_on_the_results": {"doubts": ["The clean CoSi2 parts more easily within itself, so this isn't where the joint would break, and its own atoms may also gain by staying on the other face."]}}, "structure": {"about": "The lowest form at the interface, relaxed in r²SCAN, in Å, from the guest outwards. The interface is normal to z.", "cell": [[9.396, 3.255, 0.0], [-7.517, 6.51, 0.0], [5.638, -1.085, 23.791]], "atoms": "B 0.00 0.00 0.00; Co 0.03 -0.61 -1.98; Co 0.03 1.86 0.96; Co 1.47 -1.49 0.28; Co -1.44 -1.52 0.29; Si 0.04 1.65 -1.43; Si 1.71 0.43 1.33; Si -1.71 0.44 1.35; Si 0.04 -2.77 1.49; Si -1.93 -1.70 -1.83; Si 2.00 -1.71 -1.84; Ru -0.21 0.56 3.30; Si 1.97 2.74 -0.05; Si -1.84 2.85 -0.02; Si -1.81 0.56 -3.08; Si 1.88 0.52 -3.13; Si -3.68 -0.49 -0.07; Si 3.70 -0.47 -0.10; Ru 1.43 -1.68 3.12; Ru -1.48 -1.94 3.14; Co -1.81 2.72 -2.29; Co 1.91 2.64 -2.34; Co -3.64 1.72 0.87; Si 0.04 -2.74 -3.17; Si -1.86 -3.81 -0.25; Si 1.95 -3.77 -0.25; Ru -1.85 2.78 2.71; Co 3.86 1.64 0.99; Si -3.69 1.63 -1.55; Si 0.13 4.10 1.41; Si -3.22 -2.57 1.36; Ru 2.60 0.79 3.41; Si 3.34 -2.51 1.39; Si 3.81 1.63 -1.52; Co -3.75 -0.53 -2.36; Ru -3.05 0.33 3.31; Co 3.81 -0.53 -2.38; Ru 0.89 2.93 3.34; Si 0.04 -0.55 -4.56; Si 0.05 3.74 -3.17; Co -1.90 -3.84 -2.49; Ru 0.20 -4.39 3.19; Ru 1.18 -0.23 5.35; Ru 4.17 -1.46 3.33; Ru -1.54 -0.40 5.34; Si -3.77 -2.70 -3.22; Si -1.82 2.71 -4.65; Co -1.81 0.54 -5.37; Si 3.87 -2.72 -3.18; Si 1.92 2.70 -4.68; Co 1.88 0.52 -5.42; Ru -0.44 2.09 5.38; Co 5.52 -1.52 0.90; Si -5.64 0.81 1.35; Ru 0.05 -2.67 5.29; Si -3.73 -0.54 -4.69; Si 5.64 -1.61 -1.55; Co 0.04 -2.69 -5.44; Si 3.80 -0.55 -4.71; Ru -4.58 2.45 3.27; Ru 5.18 1.06 3.40; Ru 2.30 2.33 5.44; Si -1.86 -3.80 -4.76; Si 0.04 1.63 -6.25; Ru 2.79 -2.43 5.33; Si -5.62 0.49 -3.20; Ru -3.11 1.89 5.37; Co -5.54 2.66 -2.49; Co 0.04 3.78 -5.46; Si -1.84 -1.61 -6.20; Ru -5.75 -0.10 3.43; Si 1.93 -1.63 -6.21; Ru 3.97 0.03 5.43; Ru -4.25 -0.63 5.43; Co -3.74 -2.70 -5.51; Si -3.69 1.61 -6.24; Ru -0.25 0.48 7.50; Co -3.69 3.79 -5.47; Ru 6.76 -1.21 3.29; Co -7.45 1.72 0.46; Ru 1.32 -1.80 7.46; Ru 2.47 0.70 7.38; Si -5.58 2.69 -4.76; Ru -1.35 -2.01 7.46; Si -7.48 1.60 -1.76; Co -5.60 0.52 -5.50; Si -1.82 0.57 -7.71; Si 1.90 0.58 -7.75; Ru -2.97 0.30 7.47; Ru 5.56 -2.22 5.38; Ru 0.85 3.00 7.47; Ru -5.91 1.64 5.36; Si 0.04 -2.70 -7.74; Ru -1.84 2.75 7.55; Ru 0.17 -4.21 7.46; Si -5.63 -1.64 -6.27; Si 5.68 -1.63 -6.27; Ru 6.76 0.35 5.35; Si 0.01 3.81 -7.76; Ru 4.12 -1.56 7.47; Co 0.02 1.68 -8.59; Co -1.88 -1.59 -8.49; Co 1.96 -1.59 -8.49; Ru 3.63 3.30 7.38; Ru 2.93 -4.00 7.50; Si -3.76 -2.72 -7.80; Ru 5.31 0.99 7.38; Si 0.04 -0.53 -9.20; Si -3.70 3.78 -7.76; Co -3.66 1.62 -8.59; Si -5.56 0.53 -7.79; Ru 1.27 -0.24 9.51; Ru -1.60 -0.47 9.55; Si -7.48 1.64 -6.21; Ru -0.32 2.04 9.66; Ru 2.43 2.26 9.40; Si -1.84 2.73 -9.45; Ru 8.27 -1.92 5.35; Co -1.87 4.86 -8.60; Si -1.83 -3.78 -9.21; Si -3.74 -0.52 -9.40; Si 3.82 -0.51 -9.40; Ru 3.96 0.17 9.40; Ru 2.78 -2.37 9.55; Ru 6.84 -1.25 7.50; Ru -3.20 1.78 9.66; Co -5.61 -1.62 -8.60; Ru 0.04 -2.68 10.12; Ru 1.55 -4.96 9.51; Ru 5.01 2.54 9.40; Si 0.02 1.67 -10.89; Si -1.89 -1.60 -10.74; Si 1.94 -1.55 -10.74; Si -5.59 2.72 -9.21; Ru 5.53 -2.11 9.66; Co -7.47 1.60 -8.49; Co 0.01 -0.57 -11.44; Si -0.06 -0.32 11.45; Si -3.69 1.67 -10.89; Ru 6.71 0.41 9.51; Si 1.71 2.82 11.48; Si -3.55 -0.36 11.48; Si -7.48 -0.55 -9.40; Si -1.84 4.88 -10.89; Si 3.84 -0.73 11.48; Si 2.14 -3.78 11.45; Si -5.59 -1.60 -10.87; Co -3.81 -0.48 -11.85; Co 3.88 -0.44 -11.85; Co 3.80 1.66 11.78; Ru 8.34 -1.96 9.55; Co -5.63 2.80 -11.44; Si -7.44 1.62 -10.74; Si 5.68 -3.77 11.46; Si 7.45 -0.70 11.45; Co -7.45 -0.61 -11.85; Co -9.29 2.74 -11.44"}, "run_times": ["relaxations with the learned potential PET-MAD, which propose the guest's sites, 3 runs (96 to 157 atoms): 112 to 480 s each on 16 vCPUs (AMD EPYC).", "r²SCAN relaxation, 14 runs (96 to 157 atoms): 70 to 1,209 s each on 8 vCPUs (AMD EPYC, Intel Xeon).", "r²SCAN single point, with a search for lower electronic states, in the DFT code, 2 runs (96 atoms): 477 to 2,206 s each on 8 vCPUs (AMD EPYC, Intel Xeon).", "PBEsol stresses of the perfect crystal, for its lattice, in the DFT code (3 atoms): 6 s on 16 vCPUs (AMD EPYC).", "PBEsol single point, with a search for lower electronic states, in the DFT code, 2 runs (96 atoms): 151 to 176 s each on 8 vCPUs (AMD EPYC).", "RPBE stresses of the perfect crystal, for its lattice, in the DFT code (3 atoms): 6 s on 16 vCPUs (AMD EPYC).", "RPBE single point, with a search for lower electronic states, in the DFT code, 2 runs (96 atoms): 163 to 259 s each on 8 vCPUs (AMD EPYC, Intel Xeon).", "r²SCAN single point, with a search for lower electronic states, in the DFT code, 8 runs (157 atoms): 813 to 1,864 s each on 16 vCPUs (AMD EPYC, Intel Xeon).", "PBEsol single point, with a search for lower electronic states, in the DFT code, 3 runs (157 atoms): 27 to 31 s each on one H100.", "PBEsol single point, with a search for lower electronic states, in the DFT code (157 atoms): 26 s on one H200.", "RPBE single point, with a search for lower electronic states, in the DFT code, 3 runs (157 atoms): 30 to 35 s each on one H100.", "RPBE single point, with a search for lower electronic states, in the DFT code (157 atoms): 28 s on one H200.", "r²SCAN relaxation (157 atoms): 15 s on one H200.", "r²SCAN relaxation, 13 runs (157 atoms): 14 to 23 s each on one H100.", "r²SCAN single point, with a search for lower electronic states, in the DFT code, 2 runs (157 atoms): 84 to 106 s each on one H100.", "PBEsol single point, with a search for lower electronic states, in the DFT code (157 atoms): 888 s on 16 vCPUs (Intel Xeon).", "RPBE single point, with a search for lower electronic states, in the DFT code (157 atoms): 1,054 s on 16 vCPUs (Intel Xeon)."]}